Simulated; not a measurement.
{"defect": "a dangling bond on Si, backed by three N", "passivant": "Sb in place of the Si", "place": "5.1 Å into the amorphous Si₃N₄ from interface 2, the N face, (000-1), of GaN under Si₃N₄", "stack": "Si₃N₄ on the polar faces of GaN", "series": ["one dangling bond's passivants (at H166, a dangling bond on Si, backed by three N) in a stack of Si₃N₄ on the polar faces of GaN, by the passivant", "Sb in place of the Si on the dangling bonds in a stack of Si₃N₄ on the polar faces of GaN", "Sb in place of the X (X is the site's own atom), at the dangling bond that H166 leaves in a stack of Si₃N₄ on the polar faces of Al₀.₂₅Ga₀.₇₅N, and in stacks of the same bonding, by the channel's share of Al"], "model": "The clean cell has 292 atoms and is 11.5 × 11.5 Å in the plane. It repeats 12 Å of GaN and 11 Å of amorphous Si₃N₄, with no vacuum. In the plane the GaN has r²SCAN's lattice constant (a = 3.184 Å). The film is one small network of about 3.0 g/cm³, which stands in for the glass. 10% of its atoms are H, which its band edges and permittivity leave out. Interface 1 has 13 Ga–N bonds to the film. Interface 2 has seven N–Si bonds to the film, with three threefold N atoms left unbonded to it. Both faces' bonding was chosen by counting electrons, to fill every bond and to offset the crystal's polarisation. In r²SCAN the highest filled level, which lies mostly on N in the film, is 0.4 eV over the channel's valence edge. The cell has one twofold N atom, five fourfold N atoms and one fivefold Si atom. The cell is one of 48 networks that were annealed by switching bonds under a model of springs, with 21 H atoms on chosen sorts of site. The learned potential PET-MAD relaxed the lowest, and r²SCAN chose among eight for a low energy, a clean gap, a small field in the channel and a usual density. The cell was aged until 47 anneals and pushes with PET-MAD proposed nothing that r²SCAN put 0.01 eV lower. r²SCAN then relaxed its atoms and its period. A real interface has many local structures, and this is only one.", "method": "Plane-wave PAW DFT in our DFT code, with waves that fade out about a cutoff of 510 eV and end at 561, the one k-point (¼, ¼, ¼) and 0.01 eV of Gaussian smearing. The meta-GGA r²SCAN and the screened hybrid HSE06 each relaxed all the atoms, at a fixed lattice. The learned potential PET-MAD, which knows no charge, relaxed 12 starts of the bare defect and 14 with the passivant, and proposed their forms. Rough neutral single points, and then the relaxed states' orbitals, suggested which charges could be stable with the Fermi level between about 0.2 and 4.9 eV on HSE06's scale below. No charge past ±4 was tried, nor past ±2 in a cell that differs from the clean one only by an O atom or an added H. r²SCAN relaxed the likeliest forms, and any that were built by rule, with the charge +1, 0 or −1 when bare and +4, +3, +2, +1, 0, −1 or −2 with the passivant. HSE06 relaxed the lowest of them, and further starts. Each charge's lowest state was then solved again with a free spin and a search for lower electronic states. A charge counts only if it stays at the defect, and its periodic images are removed by this study's own solution of Komsa and Pasquarello's model for layered dielectrics. The single points are only of the charges that HSE06 holds. So small a cell can't show a shallow level. A layer's band edges are calculated apart, in the same functional on a k-mesh, and lined up by the potential at its inner atoms. They are the bulk material's, and lack a thin layer's confinement, though a monolayer's are those of the lone sheet. A crystal's have r²SCAN's shift from spin–orbit coupling, which nothing else has, and a glass's lie in the tails of its bands. No energy has vibrations or temperature.", "known_errors": "Against 10 measured activation energies of H₂'s reaction with dangling bonds and of the H's loss, with zero-point terms, HSE06 was 0.35 eV off on average (16% of their size). That missed our marks, but beat predicting no change between like cases. The others' mean misses were: HISS 0.36 eV (17%), r²SCAN 0.39 eV (18%). At the Si and Ge of a channel, its barriers counted from H₂ in the gas were on average 0.33 eV too low (21%), and its energies to free an H atom 0.48 eV too high (18%). Some of the measured barriers count from H₂ dissolved in the oxide, which could move that first error by 0.1 eV (6%) either way. Those are all in Si, SiGe, SiC or SiO₂, and no other material's, passivant's or step's energy was checked. r²SCAN's anharmonic X–H stretches were on average 2.6% from 12 measured ones, some of them on free surfaces. That failed our check, as it did no better between like cases than predicting no change. Against 10 measured levels of dangling bonds at Si and SiC under SiO₂, HSE06 was 0.58 eV off on average (28% of the gap). That failed our check, as it did no better between like cases than predicting no change. On Si its +1/0 levels were on average 0.31 eV too low (28%), and its 0/−1 levels 0.13 eV too high (12%). On SiC those of a C adatom over a second-layer C, which may not be the measured centre, were 2.01 eV too high (62%). On the hollow site, which was tried afterwards, its +1/0 level was 0.43 eV too low (13%), and its 0/−1 level 0.92 eV too high (28%). Against 46 measured levels of main-group defects in bulk crystals, placed in the middle of such stacks' channels, HSE06 gave a value for 43, and was 0.13 eV off on average (7% of the gap). That missed our marks, but beat predicting no change between like cases. Against 24 measured levels of transition metals placed likewise, HSE06 was 0.18 eV off on average (13% of the gap). That passed our check. Against 9 measured levels in insulators, which are less surely assigned, HSE06 gave a value for 7, and was 0.54 eV off on average (8% of the insulator's calculated gap), mostly too low. That missed our marks, but beat predicting no change between like cases. Against 36 measured valence offsets at insulators, HSE06 was 0.73 eV off on average (36% of their size), mostly too low. That missed our marks, but beat predicting no change between like cases. HSE06's isotropic hyperfine couplings were a median of 22% from 9 measured ones. That missed our marks, but beat predicting no change between like cases. This stack's HSE06 barrier for holes from amorphous Si₃N₄ into GaN, at its (0001) face, is 0.10 eV (23%) over the median of 4 laboratories' measurements, which span 1.6 eV. This stack's HSE06 barrier for holes from GaN into amorphous Si₃N₄, at its (000-1) face, is 0.51 eV (11% of the latter layer's calculated gap) under the median of 2 laboratories' measurements. At the nitride's K centre (a dangling bond on Si with three N behind it), HSE06 had the neutral's spin on that Si, as measured, at 6 of 6 sites, and the measured negative U at 2 of 6 sites (with no value at 1). The mean of its two levels was 1.22 eV too low (27% of the gap). This is no independent check. A 4×4 k-mesh moved r²SCAN's formation energies of seven defects by up to 0.03 eV (about 1%) in a stack on Si that is 12 Å wide, and a Si vacancy's by 0.18 eV (about 5%) in one of 11 Å. The search for forms had one round unless the method says two, and it can miss a lower one, above all in a glass. After one round, a harder search put some charge over 0.1 eV lower in r²SCAN in 18 of 70 random defects, by 0.55 eV on average (19% of those formation energies) and up to 1.3. After two, a third round did so in 8 of 50 others, by 0.47 eV on average (23% of those formation energies) and up to 1.0. A state with fewer than two unpaired electrons had our DFT code's light search for lower electronic states, and its standard one lowered none of 180 such states. In 139 defects, VASP's r²SCAN levels on the same structures differed by 0.02 eV on average (0.8% of the first layer's HSE06 gap). In 73 cases drawn at random, a wider search from another seed found a passivated form over 0.1 eV lower in r²SCAN for 21, by up to 3.44 eV (74% of its binding energy). In 69 cases, VASP's r²SCAN binding energy on the same structures differed by 0.03 eV on average (0.5%).", "notes": ["In HSE06 the valence band of amorphous Si₃N₄ reaches into the gap of GaN, to 0.43 eV, so a level or a Fermi level under that lies in that band.", "Bare: The defect may have further levels in its own layer's wider gap, since a charge whose orbital lies in the bands of GaN can't be kept on it here.", "Bare: A level within about 1 eV of an edge of amorphous Si₃N₄ may be that of a carrier which the glass traps by itself, beside the defect.", "With the passivant: In HSE06's charge +2 the stack's own anions have bonded to each other (N273–N283), which takes two holes. A level that makes such a bond may be the stack's own, and the search reaches it beside only some defects.", "With the passivant: The defect may have further levels in its own layer's wider gap, since a charge whose orbital lies in the bands of GaN can't be kept on it here.", "With the passivant: A level within about 1 eV of an edge of amorphous Si₃N₄ may be that of a carrier which the glass traps by itself, beside the defect.", "With the passivant: At a level outside the gap of GaN, one of the two charges would in time give its carrier to those bands. It stays at the defect here, since this thin cell's gap is wider or its own atoms hold it."], "conventions": "Edges, levels and orbitals count from each functional's own valence edge of GaN, where that layer comes nearest to the bare defect. A built-in field makes that edge vary with depth, which moves any energy that changes the charge. A binding energy is what it takes to remove the passivant, and a reaction energy is negative where passivation gives energy off. A solid element has its r²SCAN structure, a dense k-mesh, and no spin unless it's Cr, Mn, Fe, Co or Ni. An energy at an edge or at mid-gap has the Fermi level there in GaN, and each defect in its lowest held charge. Atoms keep their numbers in the clean stack, added ones follow those, and z runs across the layers. Each near atom is at its periodic image nearest the defect, so a bond may cross the cell's edge. An IAO charge is an atom's charge in our DFT code's intrinsic atomic orbitals.", "band_edges_eV": {"HSE06": {"GaN": {"valence": 0.0, "conduction": 3.21}, "amorphous Si₃N₄": {"valence": 0.43, "conduction": 4.87}}, "HISS": {"GaN": {"valence": 0.0, "conduction": 4.06}, "amorphous Si₃N₄": {"valence": 0.35, "conduction": 5.62}}, "TASK": {"GaN": {"valence": 0.0, "conduction": 3.11}, "amorphous Si₃N₄": {"valence": 0.52, "conduction": 5.03}}, "r²SCAN": {"GaN": {"valence": 0.0, "conduction": 2.36}, "amorphous Si₃N₄": {"valence": 0.5, "conduction": 4.05}}, "G₀W₀ from HSE06, in the bulk crystal, on HSE06's scale, with no like correction to the defect's levels": {"known_error": "G₀W₀'s edges aren't shown to be better than the hybrids'. It has no vertex terms or vibrations, its gap of Si is 1.41 eV, or 26% over the 1.12 measured at room temperature, and a start from r²SCAN made seven crystals' gaps 6 to 15% narrower.", "GaN": {"valence": -0.8, "conduction": 3.11}}}, "reaction_energy_at_mid-gap_eV": {"exchanging atoms with rhombohedral Sb and Si": {"HSE06": 1.57, "HISS": 1.69, "r²SCAN": 1.56}}, "effect on the gap of GaN": {"bare, it has a deep level in the gap; with the passivant, it has a deep level in the gap, apart from carriers that the stack's own atoms trap beside it": ["HSE06", "HISS", "TASK", "r²SCAN"]}, "lowest_held_charges_as_the_Fermi_level_rises_through_that_gap": {"bare": {"HSE06": ["+1", "0", "−1"], "HISS": ["+1", "0", "−1"], "TASK": ["+1", "0", "−1"], "r²SCAN": ["+1", "0"]}, "passivated": {"HSE06": ["+2 (with carriers in a trap beside the site)", "0", "−1"], "HISS": ["+2 (with carriers in a trap beside the site)", "0", "−1", "−2"], "TASK": ["+2 (with carriers in a trap beside the site)", "+1 (with carriers in a trap beside the site)", "0", "−1", "−2"]}}, "charge_transition_levels_eV": {"bare": {"+1/0": {"HSE06": 1.59, "HISS": 1.92, "TASK": 1.19, "r²SCAN": 0.97}, "0/−1": {"HSE06": 2.92, "HISS": 3.48, "TASK": 2.77, "r²SCAN": 2.4}}, "passivated": {"+2/+1, which are never the lowest together in HSE06, with carriers in a trap beside the site": {"HSE06": 1.18, "HISS": 1.47, "TASK": 0.27}, "+1/0, which are never the lowest together in HSE06, with carriers in a trap beside the site": {"HSE06": 0.92, "HISS": 1.23, "TASK": 0.3, "r²SCAN": 0.57}, "0/−1": {"HSE06": 2.62, "HISS": 3.12, "TASK": 2.27, "r²SCAN": 1.93}, "−1/−2": {"HSE06": 3.33, "HISS": 3.85, "TASK": 3.06, "r²SCAN": 2.78}}}, "agreement_of_the_functionals": {"all_give_the_reaction_with_the_elements_one_sign": true}, "bare_at_mid-gap_in_HSE06": [{"charge": "0", "net_spin_moment_mu_B": 1, "atoms": [{"atom": "Si165", "bonds_angstrom": {"N287": 1.698, "N257": 1.716, "N252": 1.752}, "bond_angles_degrees": [97.9, 104.4, 116.0], "iao_charge": 1.09, "iao_charge_in_the_clean_stack": 1.24}], "largest_move_of_a_host_atom_angstrom": {"within 5 Å": 0.03, "beyond": 0.01}, "hirshfeld_spins": {"Si165": 0.57}, "hyperfine_couplings_MHz": [{"atom": "Si165", "isotope": "Si-29", "isotropic": -834.5, "principal_values": [-959.6, -772.5, -771.2]}, {"atom": "N252", "isotope": "N-14", "isotropic": 27.3, "principal_values": [23.8, 24.0, 34.3]}, {"atom": "N287", "isotope": "N-14", "isotropic": 18.1, "principal_values": [15.4, 15.7, 23.3]}, {"atom": "N257", "isotope": "N-14", "isotropic": 12.2, "principal_values": [8.7, 9.0, 18.8]}], "localised_orbitals": [{"eV": 0.97, "spin": "up", "filling": 1.0, "share_on_the_near_atoms": 0.83, "largest_shares": {"Si165": 0.46, "N257": 0.09, "N252": 0.08}}, {"eV": 3.73, "spin": "down", "filling": 0.0, "share_on_the_near_atoms": 0.83, "largest_shares": {"Si165": 0.48}}], "included_correction_for_periodic_images_eV": 0.0}], "passivated_in_HSE06": [{"charge": "+2", "net_spin_moment_mu_B": 0, "atoms": [{"atom": "Sb293", "bonds_angstrom": {"N257": 1.983, "N287": 2.016, "N252": 2.098}, "bond_angles_degrees": [82.6, 91.9, 97.5], "iao_charge": 1.24}, {"atom": "Si189", "bonds_angstrom": {"N235": 1.666, "N257": 1.688, "N248": 1.76, "N179": 2.208}, "bond_angles_degrees": [72.6, 102.2, 107.6, 116.1, 119.7, 138.2], "iao_charge": 1.46, "iao_charge_in_the_clean_stack": 1.46}, {"atom": "N273", "bonds_angstrom": {"N283": 1.521, "Si195": 1.782, "Si227": 1.85}, "bond_angles_degrees": [101.4, 106.7, 137.8], "iao_charge": -0.72, "iao_charge_in_the_clean_stack": -1.07}], "new_bonds_angstrom": {"N179–Si189": 2.21, "N252–Sb293": 2.1, "N257–Sb293": 1.98, "N273–N283": 1.52, "N287–Sb293": 2.02}, "broken_bonds_angstrom": {"Si189–N273": 3.71}, "largest_move_of_a_host_atom_angstrom": {"within 5 Å": 1.15, "beyond": 0.26}, "included_correction_for_periodic_images_eV": 0.44}, {"charge": "+1", "net_spin_moment_mu_B": 1, "atoms": [{"atom": "Sb293", "bonds_angstrom": {"N257": 1.987, "N287": 2.048, "N252": 2.098}, "bond_angles_degrees": [81.3, 93.2, 96.0], "iao_charge": 1.25}, {"atom": "N273", "bonds_angstrom": {"Si195": 1.733, "Si227": 1.764}, "bond_angles_degrees": [138.9], "iao_charge": -0.84, "iao_charge_in_the_clean_stack": -1.07}, {"atom": "Si189", "bonds_angstrom": {"N235": 1.658, "N257": 1.68, "N248": 1.753}, "bond_angles_degrees": [104.0, 116.8, 120.7], "iao_charge": 1.46, "iao_charge_in_the_clean_stack": 1.46}], "new_bonds_angstrom": {"N252–Sb293": 2.1, "N257–Sb293": 1.99, "N287–Sb293": 2.05}, "broken_bonds_angstrom": {"Si189–N273": 3.32}, "largest_move_of_a_host_atom_angstrom": {"within 5 Å": 1.1, "beyond": 0.24}, "hirshfeld_spins": {"N273": 0.59, "N283": 0.18}, "hyperfine_couplings_MHz": [{"atom": "N273", "isotope": "N-14", "isotropic": 30.1, "principal_values": [-3.6, -2.4, 96.3]}, {"atom": "N283", "isotope": "N-14", "isotropic": 34.4, "principal_values": [22.7, 22.9, 57.6]}, {"atom": "Sb293", "isotope": "Sb-121", "isotropic": 35.5, "principal_values": [30.9, 35.0, 40.7]}, {"atom": "Si227", "isotope": "Si-29", "isotropic": 27.0, "principal_values": [25.3, 27.7, 28.0]}], "localised_orbitals": [{"eV": 1.85, "spin": "down", "filling": 0.0, "share_on_the_near_atoms": 0.56, "largest_shares": {"N273": 0.52, "N283": 0.18}}], "included_correction_for_periodic_images_eV": 0.1}, {"charge": "0", "net_spin_moment_mu_B": 0, "atoms": [{"atom": "Sb293", "bonds_angstrom": {"N287": 1.991, "N257": 2.013, "N252": 2.127}, "bond_angles_degrees": [84.3, 88.0, 96.6], "iao_charge": 1.25}], "new_bonds_angstrom": {"N252–Sb293": 2.13, "N257–Sb293": 2.01, "N287–Sb293": 1.99}, "largest_move_of_a_host_atom_angstrom": {"within 5 Å": 0.16, "beyond": 0.04}, "included_correction_for_periodic_images_eV": 0.0, "near_atoms_angstrom": {"Sb293": [0.0, 0.0, 0.0], "N287": [1.89, 0.49, -0.39], "N257": [0.82, -1.58, 0.94], "N252": [-0.12, 0.97, 1.89], "H170": [1.65, -0.73, -2.09], "Si212": [-1.06, 2.25, 1.36], "Si189": [-0.39, -1.92, 2.07], "N247": [-0.47, 2.87, -0.25], "N273": [-2.12, -1.0, 1.75], "Si233": [2.97, 0.58, 0.94], "Si225": [2.29, 1.69, -1.53], "Si210": [2.53, -2.04, 0.64], "N262": [0.93, 1.96, -2.55], "Si202": [-0.5, 2.7, -1.97], "N260": [2.31, 1.85, 1.88], "N169": [1.69, -1.56, -2.67], "Si230": [1.11, 1.46, 3.04]}}, {"charge": "−1", "net_spin_moment_mu_B": 1, "atoms": [{"atom": "Sb293", "bonds_angstrom": {"N287": 2.056, "N257": 2.056}, "bond_angles_degrees": [78.7], "iao_charge": 0.87}, {"atom": "Si189", "bonds_angstrom": {"N252": 1.721, "N257": 1.733, "N248": 1.772, "N273": 1.78}, "bond_angles_degrees": [104.0, 104.9, 106.4, 110.2, 114.4, 116.2], "iao_charge": 1.41, "iao_charge_in_the_clean_stack": 1.46}, {"atom": "N235", "bonds_angstrom": {"Si223": 1.686, "Si195": 1.693}, "bond_angles_degrees": [105.0], "iao_charge": -1.18, "iao_charge_in_the_clean_stack": -1.12}], "new_bonds_angstrom": {"Si189–N252": 1.72, "N257–Sb293": 2.06, "N287–Sb293": 2.06}, "broken_bonds_angstrom": {"Si189–N235": 3.07}, "largest_move_of_a_host_atom_angstrom": {"within 5 Å": 1.15, "beyond": 0.8}, "hirshfeld_spins": {"Sb293": 0.56}, "hyperfine_couplings_MHz": [{"atom": "Sb293", "isotope": "Sb-121", "isotropic": -161.5, "principal_values": [-665.5, -635.8, 816.7]}, {"atom": "Si189", "isotope": "Si-29", "isotropic": -24.5, "principal_values": [-26.1, -24.2, -23.3]}, {"atom": "N169", "isotope": "N-14", "isotropic": 21.1, "principal_values": [19.4, 19.6, 24.4]}, {"atom": "Si212", "isotope": "Si-29", "isotropic": 6.0, "principal_values": [1.9, 7.9, 8.2]}], "localised_orbitals": [{"eV": 2.2, "spin": "up", "filling": 1.0, "share_on_the_near_atoms": 0.84, "largest_shares": {"Sb293": 0.45}}, {"eV": 3.93, "spin": "down", "filling": 0.0, "share_on_the_near_atoms": 0.83, "largest_shares": {"Sb293": 0.45}}], "included_correction_for_periodic_images_eV": 0.1}, {"charge": "−2", "net_spin_moment_mu_B": 0, "atoms": [{"atom": "Sb293", "bonds_angstrom": {"N287": 2.105, "N257": 2.105, "Si212": 2.863}, "bond_angles_degrees": [76.1, 87.5, 93.7], "iao_charge": 0.61}, {"atom": "Si189", "bonds_angstrom": {"N252": 1.715, "N257": 1.718, "N248": 1.781, "N273": 1.798}, "bond_angles_degrees": [104.3, 104.4, 105.4, 113.2, 114.2, 114.4], "iao_charge": 1.4, "iao_charge_in_the_clean_stack": 1.46}, {"atom": "N235", "bonds_angstrom": {"Si223": 1.686, "Si195": 1.693}, "bond_angles_degrees": [105.0], "iao_charge": -1.18, "iao_charge_in_the_clean_stack": -1.12}], "new_bonds_angstrom": {"Si189–N252": 1.72, "Si212–Sb293": 2.86, "N257–Sb293": 2.1, "N287–Sb293": 2.1}, "broken_bonds_angstrom": {"Si189–N235": 3.13}, "largest_move_of_a_host_atom_angstrom": {"within 5 Å": 1.21, "beyond": 0.82}, "localised_orbitals": [{"eV": 2.76, "spin": "both", "filling": 1.0, "share_on_the_near_atoms": 0.82, "largest_shares": {"Sb293": 0.36, "Si212": 0.13, "N252": 0.07}}, {"eV": 5.91, "spin": "both", "filling": 0.0, "share_on_the_near_atoms": 0.41, "largest_shares": {"Sb293": 0.2, "N257": 0.04}}], "included_correction_for_periodic_images_eV": 0.45}], "higher_forms_with_the_passivant": {"charge +1": {"HSE06": [{"eV_higher": 0.2, "net_spin_moment_mu_B": 1, "new_bonds_angstrom": {"N252–Sb293": 2.23, "N257–Sb293": 2.0, "N287–Sb293": 1.98}}], "r²SCAN": [{"eV_higher": 0.18, "net_spin_moment_mu_B": 1, "new_bonds_angstrom": {"N252–Sb293": 2.24, "N257–Sb293": 2.01, "N287–Sb293": 1.99}}]}, "charge 0": {"HSE06": [{"eV_higher": 0.08, "net_spin_moment_mu_B": 0, "new_bonds_angstrom": {"N252–Sb293": 2.09, "N257–Sb293": 2.02, "N287–Sb293": 2.06}, "broken_bonds_angstrom": {"Si189–N273": 2.78}}]}}, "charges_tried_and_not_held_with_the_passivant": {"r²SCAN": {"+4": "a hole lay in the stack's own filled states, wholly or in part", "+3": "a hole lay in the stack's own filled states, wholly or in part"}}, "run_times": ["r²SCAN relaxation in our DFT code, 5 runs (291 to 292 atoms): 60 to 187 s each on 16 vCPUs (AMD EPYC).", "search of the defect's forms with the learned potential PET-MAD, 2 runs (291 atoms): 209 to 409 s each on 16 vCPUs (AMD EPYC, Intel Xeon).", "r²SCAN single point with a search for lower states in our DFT code, 4 runs (291 to 292 atoms): 124 to 219 s each on 16 vCPUs (AMD EPYC).", "r²SCAN rough single points on the proposed forms in our DFT code, 3 runs (291 atoms): 51 to 99 s each on 16 vCPUs (AMD EPYC).", "HSE06 relaxation in our DFT code (292 atoms): 520 s on 16 vCPUs (AMD EPYC).", "HSE06 single point with a search for lower states in our DFT code (292 atoms): 599 s on 32 vCPUs (AMD EPYC).", "HSE06 relaxation in our DFT code, 3 runs (291 atoms): 19 to 28 s each on one H200.", "HSE06 single point with a search for lower states in our DFT code, 3 runs (291 atoms): 36 to 45 s each on one H200.", "HISS single point with a search for lower states in our DFT code, 3 runs (291 atoms): 51 to 82 s each on one H200.", "HISS single point with a search for lower states in our DFT code (292 atoms): 620 s on 32 vCPUs (AMD EPYC).", "TASK single point with a search for lower states in our DFT code, 4 runs (291 to 292 atoms): 132 to 305 s each on 16 vCPUs (AMD EPYC).", "r²SCAN relaxation in our DFT code, 17 runs (291 to 292 atoms): 12 to 35 s each on one H100.", "r²SCAN single point with a search for lower states in our DFT code, 4 runs (291 atoms): 12 to 21 s each on one H100.", "HSE06 relaxation in our DFT code, 8 runs (291 atoms): 18 to 43 s each on one H100.", "HSE06 single point with a search for lower states in our DFT code, 5 runs (291 atoms): 39 to 48 s each on one H100.", "HISS single point with a search for lower states in our DFT code, 5 runs (291 atoms): 53 to 96 s each on one H100.", "TASK single point with a search for lower states in our DFT code, 5 runs (291 atoms): 13 to 28 s each on one H100."]}